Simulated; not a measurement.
{"formula": "Ag6GeO4(SO4)", "space_group": "I4_1/amd", "property": "pair of antisites", "of": {"defect": "Ag and Ge on each other's sites", "charge": 0}, "method": {"name": "r²SCAN supercell, relaxed in a fixed cell", "program": "dft", "known_error": "It wasn't checked against measurement; in seven tests a larger cell changed it by up to 0.34 eV, and may change it by more where the two atoms aren't neighbours or leave their sites."}, "notes": ["Two nearby atoms of unlike elements, from among Ag and Ge, were exchanged in a supercell of 64 atoms that repeats every 9.9 Å, and all atoms were relaxed in the fixed cell.", "An element's sites are numbered in the order in which the structure lists them.", "The remaining notes are on the crystal's structure and ground state.", "r²SCAN puts Cu's and Ag's filled d levels too high, so such a compound's gap is typically 0.8 to 1.5 eV too narrow, and can close."], "values": {"energy_to_exchange_two_nearby_atoms_eV": 4.63}, "structure": {"origin_choice": 2, "cell": {"a": 6.981, "c": 18.301}, "sites": [["Ag", "8e", 0, 0.25, 0.1077], ["Ag", "16f", 0.2098, 0, 0], ["Ge", "4a", 0, 0.75, 0.125], ["S", "4b", 0, 0.25, 0.375], ["O", "16h", 0, 0.0412, 0.8209], ["O", "16h", 0, 0.0758, 0.4217]], "relaxed_in": "r²SCAN", "starting_structure": "a measured one from the Crystallography Open Database"}, "ground_state": {"method": "r²SCAN", "program": "dft", "energy_above_hull_meV_per_atom": 0, "magnetic_order": "none"}, "notes_on_the_results": {"notes": ["The cheapest pair is Ag2–Ge (3.23 Å), whose exchange takes 4.63 eV.", "The mean distance to the atoms that were nearest to each site goes from 2.17 to 1.80 Å with Ge on Ag2's site (2 O) and from 1.76 to 2.17 Å with Ag on Ge's site (4 O, which end at 2.02 to 2.28 Å). The distances that shorten by 0.4 Å or more, to under 3.6 Å, are 1 Ag–Ge from 3.01 to 2.44 Å, 1 Ag–Ag from 3.23 to 2.71 Å, 1 Ge–O from 2.17 to 1.74 Å, 1 Ge–O from 2.54 to 1.92 Å, 1 Ag–Ag from 3.50 to 3.02 Å, 1 Ag–O from 3.58 to 2.49 Å and 14 more, which may include new bonds. Besides, 1 Ge, 1 Ag and 2 O move by 0.7 to 1.2 Å.", "A learned potential (PET-OMat) gave DFT its first guesses. It also pushed the atoms around this pair to look for other minima, and the lowest that it reached in that way led DFT to a higher form. Also relaxed: Ag2–Ge (3.23 Å) from a pushed guess, 0.09 eV higher; Ag1–Ge (3.50 Å) from a pushed guess, 0.49 eV higher; Ag1–Ge (3.50 Å) from its first guess, 0.51 eV higher. Part of that comparison is only on the relaxation's coarser k-points."]}, "run_times": {"this_property": ["The learned potential PET-OMat, relaxations of a supercell with an antisite pair (64 atoms, 2 defect positions): 72 s on 16 vCPUs (Intel Xeon).", "r²SCAN relaxation in a fixed cell, 2 runs (64 atoms, 16 k-points): 6 s (8 steps) and 7 s (spin-polarised, 6 steps) on one H100 GPU.", "r²SCAN relaxation in a fixed cell, 5 runs (64 atoms, 16 k-points): from 64 s (9 steps) to 1.7 min (spin-polarised, 6 steps) on 16 vCPUs (AMD EPYC), summing to 6.4 min.", "r²SCAN single point, 8 runs: from 26 s (32 atoms, 360 k-points) to 6.0 min (64 atoms, 180 k-points) on 16 vCPUs, summing to 18 min.", "r²SCAN single point, 4 runs: from 13 s (32 atoms, 32 k-points) to 18 min (64 atoms, 16 k-points, spin-polarised) on 4 vCPUs, summing to 26 min.", "r²SCAN single point, 2 runs (64 atoms, 16 k-points, spin-polarised): 5 s each on one H100 GPU.", "Together these used 8.5 vCPU-hours and 23 s of an H100.", "Its runs, timed or not, include those on the perfect crystal."]}}